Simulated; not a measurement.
{"formula": "Y3Ni7Rh2", "space_group": "R-3m", "property": "Bader charges", "method": {"name": "r²SCAN, with Bader's analysis of the density", "program": "our DFT code", "known_error": "In our tests on over 100 crystals, our DFT code's and VASP's mean charges of an element differed by 0.01 e in the median, and by about 0.3 e at most, in perchlorates, where our DFT code's match a calculation with all the electrons."}, "notes": ["Sites are numbered by element in the order of the structure's list, and are given only where an element's atoms differ by 0.05 e or more.", "A Bader charge is not an oxidation state: in a salt it's usually smaller, and in an alloy it also counts how the atoms share the space.", "Our own script averages the atoms' charges, and gives any maximum of the density on a bond between two like atoms of a non-metal or metalloid to those atoms.", "Electrons between the atoms, as in an electride, count as an atom's unless the density has a maximum there."], "caution": "The crystal's structure or ground state is in some doubt; see the notes after the results.", "values": {"mean_charges_e": {"Y": 1.6, "Ni": -0.51, "Rh": -0.64}, "charges_of_unlike_sites_e": {"Y1": 1.71, "Y2": 1.55, "Ni1": -0.65, "Ni2": -0.48}, "mean_basin_volumes_Å3": {"Y": 14.4, "Ni": 14.4, "Rh": 17.1}}, "structure": {"cell": {"a": 4.98, "c": 24.829}, "sites": [["Y", "3a", 0, 0, 0], ["Y", "6c", 0, 0, 0.139], ["Ni", "3b", 0, 0, 0.5], ["Ni", "18h", 0.1667, 0.8333, 0.2487], ["Rh", "6c", 0, 0, 0.3322]], "relaxed_in": "r²SCAN", "starting_structure": "a calculated one from the Alexandria database"}, "ground_state": {"method": "r²SCAN", "program": "our DFT code", "energy_above_hull_meV_per_atom": 71, "magnetic_order": "ferromagnetic", "kind_of_order_is_decided_in_this_method": false}, "notes_on_the_results": {"notes": ["The remaining notes are on the crystal's structure and ground state.", "The magnetic order is undecided, since the lowest states are too close to rank with confidence. DFT often gives a metal weak moments that the real one lacks, so this one's may not be real.", "The ground state leaves out spin–orbit coupling, which is strong on Rh, and can change or remove the moments, and with them the order and any gap."]}, "run_times": {"this_property": ["Our DFT code, r²SCAN single point with Bader charges (12 atoms, 512 k-points, spin-polarised): 41 s on 16 vCPUs (AMD EPYC)."]}}